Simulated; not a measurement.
{"property": "formation energy and charge levels of a defect in a 2D semiconductor or insulator", "host": "monolayer MoSi₂N₄ (MoSi₂N₄ type (α₁))", "formula": "MoSi2N4", "defect": "Si on a site of Mo", "symbol": "Si_Mo", "series": ["Atoms on a site of Mo, in monolayer MoSi₂N₄, with what is put in changing", "Monolayers with Si on the site of a cation, with the host changing"], "method": "Plane-wave PAW DFT in our DFT code, on a free-standing monolayer that repeats only in its plane, with no symmetry and no vibrations. r²SCAN+rVV10 made 66 rough relaxations in a cell of 112 sites at one k-point, from different sites, remade bonds, random moves and net spins, and from the lowest neutral shapes among 120 relaxations in the learned potential PET-MAD and in another. r²SCAN+rVV10 relaxed the lowest few at each charge in the main cell of 252 sites at Γ, and HSE06, which has no dispersion here, relaxed the lowest few of those, and each charge's shape at the next. r²SCAN+rVV10 also tried HSE06's lowest. rev-vdW-DF2 relaxed only r²SCAN+rVV10's lowest, or failing that HSE06's. Each of these three functionals has its own lattice, which is held. Forces were brought under 0.025 eV/Å. The charges from −2 to +2 were tried. The screened hybrid is a single point on HSE06's structure. It is r²SCAN with a share of exact exchange that follows the sheet's calculated screening, from 10% at short range to 100% at long range. Spin–orbit coupling is only in the values that name it, which are single points with any moment along the normal. Each listed charge's lowest state in the main cell was tested by our DFT code's search for lower electronic states. A charged cell is corrected to a lone defect by our own form of the dielectric-slab correction (after Komsa and others, Phys. Rev. X 4, 031044), with r²SCAN+rVV10's static polarisabilities and the far atoms' potentials.", "lab_check_and_known_error": "This kind missed its lab check for levels, sites and ionisation energies, and passed it for the type of doping. The levels were measured by tunnelling in Mo and W dichalcogenides on substrates, while these sheets are free, and are themselves uncertain by 0.1 to 0.35 eV. With spin–orbit shifts added, HSE06's one-electron levels missed 21 measured depths by 0.30 eV on average (14% of the gap, against a mark of 10%), mostly by being shallower, and ordered 87% of clearly different pairs rightly. Its charge transition levels missed 12 by 0.29 eV (15%), the screened hybrid's by 0.27 (14%), and both ordered only 55% rightly. HSE06 had the measured type of doping in 24 of 26 cases, and the site, shape or spin in 10 of 14, some of them measured on thicker crystals, and two hosts' ionisation energies missed by 3% on average. Before doubtful measurements were set aside those were 25 of 29, 10 of 15 and, for three hosts, 6%. No formation energy was checked against a measurement. In r²SCAN+rVV10, and mostly in Mo and W dichalcogenides, a cell about twice as large moved formation energies and levels by 0.02 eV on average (under 1% of the mean energy or gap), though a shallow carrier's can move by 0.2. In that functional VASP repeated 49 formation energies to 0.02 eV on average (0.7% of their mean size), and 99 levels to under 0.01 eV (0.3% of the gap). In 59 cases from across this kind, a search with three times the starts found an HSE06 state that was over 0.1 eV lower (4% of a typical gap) at 10 of 195 charges, by up to 0.85 eV, though at none in a Mo or W dichalcogenide.", "definitions": "A defect counts as named while its guests stay near their sites and no other atom leaves its own by most of a bond. Other defects of the same atoms, such as swaps, weren't searched in full. Charge transition levels are thermodynamic, between the lowest shapes and spins found at each charge, and include the weakly screened energy of charging a sheet in vacuum. Of the band gaps, only the screened hybrid's and G₀W₀'s have that energy too, so a level just beyond another method's edge (a negative depth) can be inside a free sheet's gap. The screened hybrid's depths can be a few tenths of an eV too large, as its gap is mostly wider than G₀W₀'s and lacks spin–orbit coupling. A substrate or a dielectric would narrow the gap, and make donors and acceptors shallower. A carrier spreads over the cell if its mean weight on the outer half of the atoms is over 60% of that on all. A charge that is only such a carrier isn't counted, and a method that doesn't hold a charge has no value for its levels. A defect that is positive at mid-gap acts as a donor, and one that is negative as an acceptor, while a neutral one may still be a deep trap. There two charges are given where a level lies within 0.1 eV, and a neutral defect's spread carrier counts as given up. The screening length is 2π times the in-plane polarisability. One-electron levels are Kohn–Sham eigenvalues above that method's valence band, aligned by the far atoms with no charge correction. They're among the ten bands on either side of the last filled one, less those that spread over the cell. Without spin or spin–orbit coupling each holds two electrons. HSE06's solid reservoirs have r²SCAN+rVV10's cells, which are scaled to its own minimum unless they hold layers, chains or molecules. In a limit that is rich in one of the host's elements, the monolayer sets the other's, and no further compound is considered. A method in which the monolayer is unstable against its elements has no such limits. Heights count from the bent sheet, and nearest atoms are in Å from the defect's middle, with z along the normal. Moments are Hirshfeld's. A small v is a vacancy.", "notes": ["Si_Mo(+1) has another spin within 0.05 eV in HSE06, so its spin is undecided.", "Si_Mo(+1) has opposed moments in HSE06, which favours them, so it may be a broken-symmetry stand-in for the true spin state. Its largest moment is 0.4 μB there, and 0.3 in r²SCAN+rVV10.", "Si_Mo(0) has another spin within 0.05 eV in HSE06, so its spin is undecided.", "Si_Mo(0) has opposed moments in HSE06, which favours them, so it may be a broken-symmetry stand-in for the true spin state. Its largest moment is 0.4 μB there, and 0.3 in r²SCAN+rVV10.", "At the charge +2, HSE06 didn't hold a further hole at the defect.", "In HSE06 the charge +1 is stable over less than 0.15 eV, which is within the method's error."], "host_values": {"lattice_constants_Å": {"HSE06": [2.883], "r²SCAN+rVV10": [2.89], "rev-vdW-DF2": [2.903]}, "bonds_in_HSE06_Å": {"Si–N": [1.73, 1.74], "Mo–N": [2.07]}, "band_gap_eV": {"HSE06": 2.28, "screened hybrid": 2.85, "r²SCAN+rVV10": 1.9, "rev-vdW-DF2": 1.77, "r²SCAN+rVV10 with spin–orbit coupling": 1.9, "G₀W₀ from r²SCAN, on HSE06's structure": 2.65}, "valence_band_from_the_vacuum_eV": {"HSE06": -5.79, "screened hybrid": -6.03, "r²SCAN+rVV10": -5.47, "rev-vdW-DF2": -5.58, "r²SCAN+rVV10 with spin–orbit coupling": -5.47}, "static_screening_length_in_r²SCAN+rVV10_Å": 49.4, "formation_energy_eV_per_formula_unit": {"HSE06": -7.01, "r²SCAN+rVV10": -7.9, "rev-vdW-DF2": -7.17}}, "formation_energy_when_neutral_eV": {"from diamond-structure Si and bcc Mo": {"HSE06": 4.36, "r²SCAN+rVV10": 4.32, "rev-vdW-DF2": 4.24}}, "charge_with_the_Fermi_level_at_mid_gap": {"HSE06": "-1", "screened hybrid": "-1", "r²SCAN+rVV10": "-1", "rev-vdW-DF2": "-1"}, "charges_stable_within_the_gap": {"HSE06": [1, 0, -1, -2], "screened hybrid": [1, 0, -1, -2]}, "charge_transition_levels": [{"transition": "(+1/0)", "from_the_vacuum_eV": {"HSE06": -5.66, "screened hybrid": -5.61, "r²SCAN+rVV10": -5.58, "rev-vdW-DF2": -5.83, "r²SCAN+rVV10 with spin–orbit coupling": -5.58}, "above_the_valence_band_eV": {"HSE06": 0.13, "screened hybrid": 0.42, "r²SCAN+rVV10": -0.11, "rev-vdW-DF2": -0.25, "r²SCAN+rVV10 with spin–orbit coupling": -0.1}, "below_the_conduction_band_eV": {"HSE06": 2.15, "screened hybrid": 2.43, "r²SCAN+rVV10": 2.01, "rev-vdW-DF2": 2.01, "r²SCAN+rVV10 with spin–orbit coupling": 2.01}}, {"transition": "(0/-1)", "from_the_vacuum_eV": {"HSE06": -4.77, "screened hybrid": -4.7, "r²SCAN+rVV10": -4.7, "rev-vdW-DF2": -4.88, "r²SCAN+rVV10 with spin–orbit coupling": -4.7}, "above_the_valence_band_eV": {"HSE06": 1.02, "screened hybrid": 1.32, "r²SCAN+rVV10": 0.77, "rev-vdW-DF2": 0.7, "r²SCAN+rVV10 with spin–orbit coupling": 0.77}, "below_the_conduction_band_eV": {"HSE06": 1.26, "screened hybrid": 1.53, "r²SCAN+rVV10": 1.13, "rev-vdW-DF2": 1.07, "r²SCAN+rVV10 with spin–orbit coupling": 1.13}}, {"transition": "(-1/-2)", "from_the_vacuum_eV": {"HSE06": -3.92, "screened hybrid": -3.84, "r²SCAN+rVV10": -3.78, "rev-vdW-DF2": -3.97, "r²SCAN+rVV10 with spin–orbit coupling": -3.78}, "above_the_valence_band_eV": {"HSE06": 1.88, "screened hybrid": 2.18, "r²SCAN+rVV10": 1.7, "rev-vdW-DF2": 1.61, "r²SCAN+rVV10 with spin–orbit coupling": 1.7}, "below_the_conduction_band_eV": {"HSE06": 0.41, "screened hybrid": 0.67, "r²SCAN+rVV10": 0.21, "rev-vdW-DF2": 0.15, "r²SCAN+rVV10 with spin–orbit coupling": 0.21}}], "agreement_of_the_methods": "HSE06, r²SCAN+rVV10 and rev-vdW-DF2 agree on the sign of the formation energy from the elements, and span 0.12 eV, or 3% of the largest. HSE06, screened hybrid, r²SCAN+rVV10 and rev-vdW-DF2 agree on its charge at mid-gap. From the vacuum, the 4 functionals' (+1/0) levels span 0.25 eV, or 11% of HSE06's gap. From the vacuum, the 4 functionals' (0/-1) levels span 0.18 eV, or 8% of HSE06's gap. From the vacuum, the 4 functionals' (-1/-2) levels span 0.19 eV, or 8% of HSE06's gap.", "states": [{"charge": 1, "method": "HSE06", "net_spin_μB": 1, "structure": "One Si lies on a site of Mo, with 6 N at 1.96 Å and 6 Mo at 2.91 Å.", "largest_moments_μB": ["Mo 0.40", "Mo 0.40", "Mo 0.37", "Mo -0.37", "Mo -0.37", "Mo 0.37"], "Bader_charges_e": ["Si +3.05"], "one_electron_levels_in_the_gap_eV": {"HSE06": ["0.89: up, empty, 64% on Mo, 30% on N, 7% on Si", "0.76: down, empty, 62% on Mo, 32% on N, 6% on Si", "1.07: down, empty, 65% on Mo, 28% on N, 7% on Si"], "r²SCAN+rVV10 with spin–orbit coupling": ["0.26: empty", "0.38: empty", "0.52: empty"]}, "charge_correction_eV": 1.07, "nearest_atoms": ["Si 0.00 0.00 0.00", "N 1.36 -0.79 1.16", "N 1.36 -0.79 -1.17", "N 0.00 1.58 1.17", "N -1.37 -0.79 1.17", "N -1.37 -0.79 -1.17", "N 0.00 1.58 -1.17", "Mo -1.45 2.52 0.00", "Mo -2.91 0.00 0.00", "Mo -1.46 -2.51 0.00", "Mo 1.44 2.52 0.00", "Mo 1.46 -2.52 0.00", "Mo 2.91 0.00 0.00"], "next_states_found": [{"higher_by_eV": {"HSE06": 0.04}, "net_spin_μB": 3, "structure": "One Si lies on a site of Mo, with 6 N at 1.96 Å and 6 Mo at 2.91 Å."}]}, {"charge": 0, "method": "HSE06", "net_spin_μB": 0, "structure": "One Si lies 0.07 Å sideways from a site of Mo, with 6 N at 1.93 (×4) and 2.03 (×2) Å and 6 Mo at 2.84 (×2), 2.90 (×2) and 2.96 (×2) Å.", "largest_moments_μB": ["Mo 0.40", "Mo -0.40", "Mo 0.34", "Mo -0.34", "Mo -0.06", "Mo 0.06"], "Bader_charges_e": ["Si +3.05"], "one_electron_levels_in_the_gap_eV": {"HSE06": ["0.10: up, filled, 62% on Mo, 33% on N, 6% on Si", "1.10: up, empty, 64% on Mo, 29% on N, 6% on Si", "0.10: down, filled, 62% on Mo, 33% on N, 6% on Si", "1.10: down, empty, 64% on Mo, 29% on N, 6% on Si"], "r²SCAN+rVV10 with spin–orbit coupling": ["0.06: filled", "0.16: filled", "0.51: empty", "0.58: empty"]}, "nearest_atoms": ["Si 0.00 0.00 0.00", "N -0.07 1.53 1.17", "N -0.07 1.53 -1.17", "N 1.29 -0.82 1.17", "N 1.29 -0.82 -1.17", "N -1.44 -0.83 1.17", "N -1.44 -0.83 -1.17", "Mo 2.84 0.00 0.00", "Mo 1.42 2.46 0.00", "Mo -1.50 2.48 0.00", "Mo 1.40 -2.54 0.00", "Mo -2.96 -0.04 0.00", "Mo -1.52 -2.54 0.00"], "next_states_found": [{"higher_by_eV": {"HSE06": 0.04}, "net_spin_μB": 2, "structure": "One Si lies 0.06 Å sideways from a site of Mo, with 6 N at 1.93 (×4) and 2.02 (×2) Å and 6 Mo at 2.84 (×2), 2.90 (×2) and 2.97 (×2) Å."}]}, {"charge": -1, "method": "HSE06", "net_spin_μB": 1, "structure": "One Si lies on a site of Mo, with 6 N at 1.90 (×2) and 1.98 (×4) Å and 6 Mo at 2.85 (×2), 2.90 (×2) and 2.94 (×2) Å.", "largest_moments_μB": ["Mo 0.36", "Mo 0.36", "Mo 0.06", "Mo 0.06"], "Bader_charges_e": ["Si +3.07"], "one_electron_levels_in_the_gap_eV": {"HSE06": ["0.15: up, filled, 62% on Mo, 34% on N", "0.43: up, filled, 64% on Mo, 29% on N, 7% on Si", "0.24: down, filled, 62% on Mo, 34% on N", "0.38: down, filled, 63% on Mo, 31% on N, 6% on Si", "1.28: down, empty, 65% on Mo, 29% on N, 6% on Si"], "r²SCAN+rVV10 with spin–orbit coupling": ["0.07: filled", "0.14: filled", "0.32: filled", "0.39 (×2): filled", "0.72: empty"]}, "charge_correction_eV": 1.1, "nearest_atoms": ["Si 0.00 0.00 0.00", "N -1.30 -0.75 1.17", "N -1.30 -0.75 -1.17", "N 1.41 -0.76 1.16", "N 1.41 -0.76 -1.16", "N 0.04 1.60 1.16", "N 0.04 1.60 -1.16", "Mo -2.85 0.05 0.00", "Mo -1.38 -2.50 0.00", "Mo -1.43 2.52 0.00", "Mo 1.46 -2.50 0.00", "Mo 2.94 0.01 0.00", "Mo 1.48 2.54 0.00"]}, {"charge": -2, "method": "HSE06", "net_spin_μB": 0, "structure": "One Si lies on a site of Mo, with 6 N at 1.94 Å and 6 Mo at 2.89 Å.", "Bader_charges_e": ["Si +3.10"], "one_electron_levels_in_the_gap_eV": {"HSE06": ["0.36 (×2): filled, 62% on Mo, 34% on N", "0.71: filled, 66% on Mo, 27% on N, 7% on Si"], "r²SCAN+rVV10 with spin–orbit coupling": ["0.39 (×2): filled", "0.45 (×2): filled", "0.73 (×2): filled"]}, "charge_correction_eV": 4.4, "nearest_atoms": ["Si 0.00 0.00 0.00", "N 0.00 1.55 1.16", "N 1.35 -0.78 1.16", "N 1.35 -0.78 -1.16", "N -1.35 -0.78 1.16", "N -1.35 -0.78 -1.16", "N 0.00 1.56 -1.16", "Mo 1.43 -2.52 0.00", "Mo 1.47 2.50 0.00", "Mo -1.43 -2.52 0.00", "Mo -1.47 2.50 0.00", "Mo 2.89 0.02 0.00", "Mo -2.89 0.02 0.00"]}], "run_times": ["r²SCAN+rVV10 single point in our DFT code (112 atoms): 21 s on 4 vCPUs (AMD EPYC).", "r²SCAN+rVV10 rough relaxations of the search, up to eight in turn, in our DFT code, 16 runs (112 atoms): 52 to 1,351 s each on 4 vCPUs (AMD EPYC, Intel Xeon).", "relaxations with a learned potential, and not DFT (112 atoms): 14 s on one shared H100.", "relaxations with the learned potential PET-MAD, and not DFT (112 atoms): 176 s on 16 vCPUs (Intel Xeon).", "r²SCAN+rVV10 single point in our DFT code, 6 runs (252 atoms): 46 to 379 s each on 16 vCPUs (AMD EPYC, Intel Xeon, Intel Xeon Platinum 8488C).", "r²SCAN+rVV10 relaxation in our DFT code, 8 runs (252 atoms): 76 to 437 s each on 16 vCPUs (AMD EPYC, Intel Xeon).", "HSE06 single point in our DFT code (252 atoms): 15 s on one H200.", "HSE06 relaxation in our DFT code, 8 runs (252 atoms): 14 to 43 s each on one H200.", "HSE06 relaxation in our DFT code, 2 runs (252 atoms): 571 to 661 s each on 16 vCPUs (AMD EPYC, Intel Xeon).", "HSE06 search for a lower electronic state in our DFT code, 4 runs (252 atoms): 49 to 63 s each on one H200.", "r²SCAN+rVV10 search for a lower electronic state in our DFT code, 5 runs (252 atoms): 312 to 3,472 s each on 16 vCPUs (AMD EPYC, Intel Xeon, Intel Xeon 6975P-C).", "screened hybrid single point in our DFT code (252 atoms): 31 s on one H200.", "screened hybrid single point with a search for a lower electronic state in our DFT code, in which at least one calculation stopped for want of memory, 2 runs (252 atoms): 1,148 to 2,906 s each on 16 vCPUs (AMD EPYC, Intel Xeon).", "screened hybrid single point with a search for a lower electronic state in our DFT code, 2 runs (252 atoms): 3,426 to 6,426 s each on 60 vCPUs (Intel Xeon).", "rev-vdW-DF2 single point in our DFT code (252 atoms): 52 s on 16 vCPUs (AMD EPYC).", "rev-vdW-DF2 relaxation with a search for a lower electronic state in our DFT code, 4 runs (252 atoms): 185 to 1,274 s each on 16 vCPUs (AMD EPYC 9755, Intel Xeon, Intel Xeon Platinum 8375C).", "r²SCAN+rVV10 spin–orbit single point in our DFT code (252 atoms): 25 s on one H200.", "r²SCAN+rVV10 spin–orbit single point with a search for a lower electronic state in our DFT code, 3 runs (252 atoms): 283 to 1,579 s each on 32 vCPUs (AMD EPYC, AMD EPYC 9755).", "screened hybrid single point with a search for a lower electronic state in our DFT code (252 atoms): 143 s on one H200.", "r²SCAN+rVV10 spin–orbit single point with a search for a lower electronic state in our DFT code (252 atoms): 84 s on one H100.", "screened hybrid single point with a search for a lower electronic state in our DFT code (252 atoms): 5,553 s on 16 vCPUs (Intel Xeon)."]}